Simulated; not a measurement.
{"formula": "ZrFe2", "space_group": "P6_3/mmc", "property": "plasma frequency and Fermi velocity", "method": {"name": "r²SCAN", "program": "The DFT code and BoltzTraP2 26.3.1", "known_error": "In our tests on 28 metals, its plasma frequencies missed the measured ones by 13% in the median and were mostly too high, most of all in the magnets Fe and FeSn, at 1.7 and 2.6 times the measured."}, "notes": ["BoltzTraP2 interpolated the bands from 630 irreducible k-points. The sums over the Fermi surface are at 300 K, without spin–orbit coupling. The plasma frequency is Drude's, unscreened. All electrons are taken to have one mean free path λ, which isn't calculated. Correlations that make electrons heavier are left out.", "These are the figures of the magnetic order that is given, and can change much with that order.", "The remaining notes are on the crystal's structure and ground state.", "A crystal with this formula and space group has been made, but this one began from another, predicted structure, and needn't have the same arrangement of atoms.", "r²SCAN can give a metal moments that are too large, or that the real one lacks, and can choose the wrong order."], "values": {"plasma_frequency_eV": 3.18, "rms_fermi_velocity_1e5_m_per_s": 3.19, "resistivity_times_mean_free_path_1e-16_ohm_m2": 16.4, "lowest_plasma_frequency_eV": 2.91, "highest_plasma_frequency_eV": 3.67, "resistivity_times_mean_free_path_along_best_axis_1e-16_ohm_m2": 12.0, "resistivity_times_mean_free_path_along_worst_axis_1e-16_ohm_m2": 20.2, "spin_polarisation_of_current_percent": 35}, "structure": {"cell": {"a": 5.036, "c": 8.194}, "sites": [["Zr", "4f", "1/3", "2/3", 0.061], ["Fe", "2a", 0, 0, 0], ["Fe", "6h", 0.8329, 0.6658, 0.25]], "relaxed_in": "r²SCAN", "starting_structure": "a calculated one from the Alexandria database"}, "ground_state": {"method": "r²SCAN", "program": "dft", "energy_above_hull_meV_per_atom": 0, "magnetic_order": "ferrimagnetic"}, "notes_on_the_results": {"notes": ["The plasma frequency is 2.91 eV in the ab plane and 3.67 along c, with a root mean square of 3.18.", "The resistivity times λ is 20.2 × 10⁻¹⁶ Ω m² in the ab plane and 12.0 along c, with a harmonic mean of 16.4.", "The mean plasma frequency is 2.61 eV for the majority spin and 1.82 eV for the minority spin, which add in squares. In these sums the two spins have 0.33 and 0.24 states per eV and atom, with root-mean-square velocities of 3.45 and 2.81 × 10⁵ m/s. With one relaxation time, the current's spin polarisation is 35%, in favour of the majority spin."]}, "run_times": {"this_property": ["r²SCAN single point with band energies, 8 runs (12 atoms, 600 k-points, spin-polarised): from 13 s (bands at 48 k-points) to 96 s (bands at 320 k-points) on 16 vCPUs, summing to 4.5 min.", "BoltzTraP2, band interpolation and Boltzmann transport, 4 runs (12 atoms, 16 bands): from 5 s (48 irreducible k-points) to 10 s (630 irreducible k-points) on 4 vCPUs (Intel Xeon), summing to 27 s.", "Together these used 75 vCPU-minutes."]}}